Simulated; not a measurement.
{"property": "binding energies and charge levels of a defect pair", "host": "wurtzite AlN", "formula": "AlN", "space_group": "P6_3mc", "defect": "Be on a site of Al next to Hf on a site of Al", "symbol": "Be_Al–Hf_Al", "method": "The defects' values and the gaps are calculated by DFT, and not measured. The main ones are the hybrid HSE06's, with PBE0's and r²SCAN's beside them where those were obtained. The program is the DFT code, a plane-wave PAW code, at 420 eV, with one mean-value k-point in each supercell. In every functional the cell is held at r²SCAN's lattice, and the host's sites and the distances between them are r²SCAN's. At each charge r²SCAN relaxed many starts in the small cell (sites, bonds made or broken, spins and random moves), and the best of those in the main cell. HSE06 then relaxed the best few at the charges that might be stable, with further starts where a carrier might settle on one atom. PBE0, whose gap is wider, relaxed HSE06's lowest states again. Charged cells have Kumagai and Oba's correction (Phys. Rev. B 89, 195205), by our own code, with the static permittivity. Band edges are the perfect crystal's in the same functional, a hybrid's from a coarse mesh plus r²SCAN's change to a fine one, and they aren't shifted to the measured gap. As a check of the size, r²SCAN's lowest structures were relaxed again in the large cell. There is no spin–orbit coupling, dispersion term or vibrational energy. Each run's spin is collinear and fixed. Open shells with no net spin were tried only on dangling bonds in a covalent crystal, or where some moments had turned over by themselves. Holes on separate anions were mostly tried only with parallel spins, so their net spin is undecided.", "known_error": "Against 60 measured levels of pairs, most of them in Si and none a deep one in an oxide, this method's HSE06 missed by 0.09 eV on average and by at most 0.42, so close levels or spins may be in the wrong order, and 14 of the 60 came out metastable or at or beyond a band's edge. Against 18 measured binding energies HSE06 missed by 0.21 eV on average and by at most 0.74, nearly always binding too strongly. Other functionals' values weren't checked against measurements. Levels in wide-gap oxides and nitrides are probably less sure, since they move with the share of exact exchange. The large cell moved about 95% of r²SCAN's levels and bindings by 0.09 eV or less, though it tends to move a layered host's further. Searching 61 defects again, with three times the random moves, found a lower state in HSE06 for 5 of them, by 0.2 to 0.5 eV, and at 7 of 183 stable charges.", "definitions": "The two parts are nearest neighbours of their kinds of site, and an interstitial lies beside its partner or on an atom beside it. A binding energy is the separate parts' energy less the pair's, so it's positive where they attract. At a fixed charge the parts share it in the cheapest way that their counted states allow, which may leave a hole (h⁺) or an electron (e⁻) to the crystal. At a given Fermi level each has its own stable charge, and electrons come and go at that level. A neutral defect is the lowest of its neutral state and its charged ones with their carriers given to the crystal, at the band's edge or self-trapped. Each charge has the lowest sites, shape and spin that were found for it, so a level may join states on unlike sites. Levels are thermodynamic. Stable charges, structures and unlabelled values are HSE06's. A level at or just beyond an edge is of a localised state, and may lie inside the real gap, above all where HSE06's is too narrow. Another functional's values are for the same charges, from its own valence band, and may lie outside its own gap. They're left out where no such state was obtained in it, or its lowest isn't counted. A state isn't counted if a carrier has over 30% of its weight spread on the far half of the atoms, so shallow, hydrogen-like levels are missing, and such a donor or acceptor shows as charged across the gap. Nor is one in which the host breaks down at an extreme charge, by joining its anions with more holes than the parts bring or by further atoms leaving their sites, though most that have a milder charge's shape do count, as do most pairs with v_O at +2. Such states weren't searched in full. A state's energy is its cell's less the perfect cell's, with its electrons exchanged at the valence band's top and no reservoir for its atoms. Its nearest atoms are in Å from its middle. An atom's moment is the spin in its share of the cell, which can be a neighbour's dangling bond's. A small v is a vacancy.", "notes_with_values_in_HSE06_unless_they_name_another_method": ["Some of these results are doubtful; see the notes after them."], "band_gap_eV": {"HSE06": 5.6, "PBE0": 6.32, "r2SCAN": 4.88}, "binding_energies": {"at_fixed_charge": [{"reaction": "Be_Al(0) + Hf_Al(+1) → Be_Al–Hf_Al(+1)", "binding_eV": {"HSE06": 0.19, "PBE0": 0.19, "r2SCAN": 0.18, "r2SCAN_in_the_large_cell": 0.16}}, {"reaction": "Be_Al(-1) + Hf_Al(+1) → Be_Al–Hf_Al(0)", "binding_eV": {"HSE06": 0.74, "PBE0": 0.74, "r2SCAN": 0.74, "r2SCAN_in_the_large_cell": 0.71}}, {"reaction": "Be_Al(-1) + Hf_Al(0) → Be_Al–Hf_Al(-1)", "binding_eV": {"HSE06": 0.3, "PBE0": 0.3, "r2SCAN": 0.29, "r2SCAN_in_the_large_cell": 0.28}}], "by_fermi_level_in_HSE06": [{"fermi_level": "the valence band's top", "reaction": "Be_Al(0) + Hf_Al(+1) → Be_Al–Hf_Al(+1)", "binding_eV": {"HSE06": 0.19}}, {"fermi_level": "mid-gap", "reaction": "Be_Al(-1) + Hf_Al(+1) → Be_Al–Hf_Al(0)", "binding_eV": {"HSE06": 0.74}}, {"fermi_level": "the conduction band's bottom", "reaction": "Be_Al(-1) + Hf_Al(-1) → Be_Al–Hf_Al(-1) + e⁻", "binding_eV": {"HSE06": 0.16}}], "between_neutral_defects_in_HSE06": {"binding_eV": {"HSE06": 4.67}, "with_their_carriers_in_the_crystal": []}, "further_apart_in_r2SCAN": {"charge": 0, "about": "Some pairings beyond nearest neighbours, on the nearest pair's kinds of site, each relaxed once at its spin, with no search. A negative energy means that it's bound more strongly.", "pairings": [{"sites_apart_Å": 4.37, "energy_above_the_nearest_pair_eV": {"r2SCAN": 0.29}}, {"sites_apart_Å": 4.37, "energy_above_the_nearest_pair_eV": {"r2SCAN": 0.31}}]}}, "stable_charges_in_HSE06": [1, 0, -1], "charge_transition_levels": [{"transition": "(+1/0)", "above_valence_band_eV": {"HSE06": 0.46, "PBE0": 0.83, "r2SCAN": -0.03, "r2SCAN_in_the_large_cell": -0.03}, "below_conduction_band_in_HSE06_eV": 5.14}, {"transition": "(0/-1)", "above_valence_band_eV": {"HSE06": 5.38, "PBE0": 5.76, "r2SCAN": 4.78, "r2SCAN_in_the_large_cell": 4.77}, "below_conduction_band_in_HSE06_eV": 0.22}], "levels_at_or_just_beyond_an_edge_in_HSE06": [{"transition": "(-1/-2)", "above_valence_band_eV": {"HSE06": 5.94, "r2SCAN": 5.33}, "below_conduction_band_in_HSE06_eV": -0.34}], "parts_alone": {"Be_Al": {"stable_charges_in_HSE06": [0, -1], "charge_transition_levels": [{"transition": "(0/-1)", "above_valence_band_eV": {"HSE06": 1.01, "PBE0": 1.39, "r2SCAN": 0.52, "r2SCAN_in_the_large_cell": 0.52}, "below_conduction_band_in_HSE06_eV": 4.58}]}, "Hf_Al": {"stable_charges_in_HSE06": [1, 0, -1], "charge_transition_levels": [{"transition": "(+1/0)", "above_valence_band_eV": {"HSE06": 4.94, "PBE0": 5.32, "r2SCAN": 4.33, "r2SCAN_in_the_large_cell": 4.34}, "below_conduction_band_in_HSE06_eV": 0.66}, {"transition": "(0/-1)", "above_valence_band_eV": {"HSE06": 5.45, "PBE0": 5.83, "r2SCAN": 4.87, "r2SCAN_in_the_large_cell": 4.87}, "below_conduction_band_in_HSE06_eV": 0.15}]}}, "states": [{"method": "HSE06", "charge": 2, "stable_for_fermi_levels_eV": null, "net_spin_μB": 0, "structure": "One Hf lies on a 4-fold site of Al, with 5 N at 2.02 to 2.92 Å. One Be lies 0.45 Å from a 4-fold site of Al, with 3 N at 1.68 to 1.72 Å. Those two atoms are 3.15 Å apart.", "energy_eV": {"HSE06": -14736.575}, "of_which_Kumagai_Oba_correction_eV": 1.038}, {"method": "HSE06", "charge": 1, "stable_for_fermi_levels_eV": [0.0, 0.46], "net_spin_μB": 1, "structure": "One Be lies 0.46 Å from a 4-fold site of Al, with 3 N at 1.68 to 1.72 Å. One Hf lies on a 4-fold site of Al, with 5 N at 2.02 to 2.92 Å. Those two atoms are 3.15 Å apart. Its largest moments, in μB, are 0.77 on N.", "energy_eV": {"HSE06": -14737.544}, "of_which_Kumagai_Oba_correction_eV": 0.355, "nearest_atoms": ["Be -1.56 0.00 -0.18", "Hf 1.56 0.00 0.18", "N -3.00 -0.86 -0.32", "N -0.14 -0.93 -0.37", "N -1.48 1.71 -0.32", "N 1.62 1.94 -0.37", "N 3.27 -0.96 -0.36", "N 1.62 0.00 2.23", "N -1.49 0.00 2.42"], "next_state_found": {"method": "HSE06", "higher_by_eV": {"HSE06": 0.08}, "net_spin_μB": 1, "structure": "One Hf lies on a 4-fold site of Al, with 5 N at 2.02 to 2.91 Å. One Be lies 0.45 Å from a 4-fold site of Al, with 3 N at 1.67 to 1.71 Å. Those two atoms are 3.16 Å apart. Its largest moments, in μB, are 0.79 on N."}}, {"method": "HSE06", "charge": 0, "stable_for_fermi_levels_eV": [0.46, 5.38], "net_spin_μB": 0, "structure": "One Be lies on a 4-fold site of Al, with 4 N at 1.78 to 1.91 Å. One Hf lies on a 4-fold site of Al, with 5 N at 1.99 to 2.77 Å. Those two atoms are 2.97 Å apart.", "energy_eV": {"HSE06": -14737.085}, "of_which_Kumagai_Oba_correction_eV": 0, "nearest_atoms": ["Be 0.80 0.46 -1.16", "Hf -0.80 -0.46 1.16", "N 2.23 -0.45 -1.72", "N 0.73 2.16 -1.72", "N 0.87 0.50 0.68", "N -0.81 -0.46 -1.61", "N -2.52 0.51 0.70", "N -0.82 -2.44 0.70", "N -0.83 -0.48 3.25"], "next_state_found": {"method": "HSE06", "higher_by_eV": {"HSE06": 0.06}, "net_spin_μB": 0, "structure": "One Be lies on a 4-fold site of Al, with 4 N at 1.78 to 1.86 Å. One Hf lies on a 4-fold site of Al, with 5 N at 2.00 to 2.93 Å. Those two atoms are 3.13 Å apart."}}, {"method": "HSE06", "charge": -1, "stable_for_fermi_levels_eV": [5.38, 5.6], "net_spin_μB": 1, "structure": "One Be lies on a 4-fold site of Al, with 4 N at 1.77 to 1.94 Å. One Hf lies on a 4-fold site of Al, with 5 N at 2.00 to 2.74 Å. Those two atoms are 2.92 Å apart. Its largest moments, in μB, are 0.39 on Hf.", "energy_eV": {"HSE06": -14731.707}, "of_which_Kumagai_Oba_correction_eV": 0.039, "nearest_atoms": ["Be 0.81 0.40 -1.14", "Hf -0.81 -0.40 1.14", "N 0.92 0.44 0.62", "N 2.23 -0.53 -1.71", "N 0.71 2.10 -1.72", "N -0.83 -0.53 -1.59", "N -2.61 0.44 0.65", "N -0.85 -2.50 0.76", "N -0.84 -0.58 3.32"], "next_state_found": {"method": "HSE06", "higher_by_eV": {"HSE06": 0.09}, "net_spin_μB": 1, "structure": "One Be lies on a 4-fold site of Al, with 4 N at 1.79 to 1.85 Å. One Hf lies on a 4-fold site of Al, with 4 N at 2.00 to 2.13 Å. Those two atoms are 3.11 Å apart. Its largest moments, in μB, are 0.32 on Hf."}}, {"method": "HSE06", "charge": -2, "stable_for_fermi_levels_eV": null, "net_spin_μB": 2, "structure": "One Be lies on a 4-fold site of Al, with 4 N at 1.72 to 1.95 Å. One Hf lies on a 4-fold site of Al, with 5 N at 1.99 to 2.82 Å. Those two atoms are 2.92 Å apart. Its largest moments, in μB, are 0.66 on Hf and 0.10 on N.", "energy_eV": {"HSE06": -14725.764}, "of_which_Kumagai_Oba_correction_eV": 0.465}], "search": {"charges_tried": [-2, -1, 0, 1, 2, 3, 4], "r2SCAN_relaxations_in_the_small_cell": 414, "r2SCAN_relaxations_in_the_main_cell": 38, "HSE06_relaxations": 15}, "host_crystal": {"lattice": "relaxed in r²SCAN", "primitive_cell_Å": ["3.1066 0.0000 0.0000", "-1.5533 2.6904 0.0000", "0.0000 0.0000 4.9785"], "atoms_Å": ["Al 0.0000 1.7936 0.0010", "Al 1.5533 0.8968 2.4902", "N 0.0000 1.7936 1.9008", "N 1.5533 0.8968 4.3900"], "static_permittivity_in_r2SCAN_xx_yy_zz": [7.7, 7.7, 9.1], "supercells": {"small": {"atoms": 72, "nearest_image_Å": 9.6}, "main": {"atoms": 160, "nearest_image_Å": 12.4, "matrix": [[-4, 0, 0], [1, -2, 2], [2, 5, 0]], "k_point": [0.188, 0.145, 0.25]}, "large": {"atoms": 320, "nearest_image_Å": 15.9}}}, "notes_on_the_results": {"notes_with_values_in_HSE06_unless_they_name_another_method": ["Be_Al–Hf_Al(-2) has another spin within 0.1 eV, so its spin is undecided.", "Hf_Al(-1) has another spin within 0.1 eV, so its spin is undecided."]}, "run_times": ["search of many r²SCAN relaxations, four at a time, in the small cell, 11 runs (72 atoms): 443 to 1,050 s each on 16 vCPUs (AMD EPYC).", "r²SCAN relaxation, in the main cell, 42 runs: 26 to 135 s each on 8 vCPUs (AMD EPYC, Intel Xeon).", "HSE06 band edges, in the primitive cell (4 atoms): 8 s on 32 vCPUs (AMD EPYC).", "r²SCAN band edges, in the primitive cell, 2 runs (4 atoms): 6 to 10 s each on 32 vCPUs (AMD EPYC).", "HSE06 relaxation, in the main cell, 16 runs: 5 to 14 s each on one H100.", "r²SCAN relaxation, in the large cell: 29 s on 32 vCPUs (AMD EPYC).", "r²SCAN relaxation, in the large cell, 3 runs: 4 to 7 s each on one H100.", "PBE0 relaxation, in the main cell, 4 runs: 4 to 9 s each on one H100.", "PBE0 band edges, in the primitive cell (4 atoms): 9 s on 32 vCPUs (AMD EPYC)."]}